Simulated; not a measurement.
{"series": "A molecule breaks one of a surface atom's bonds (the etchant: H₂O; the proton's relay: none; the surface: β-Si₃N₄(0001) with 6.0 NH₂ and 6.0 NH per nm²; the site: 1; the atom's end groups at first: (OH); the kind of bond: one to the solid; the earlier steps' gas: H₂O)", "what_changes": "the number of earlier steps on that atom, and where an atom has unlike bonds the one that breaks", "about": "These values are gathered from the members' own records, and the series may have further members that aren't given here. A pair of members is compared in the methods that have both. The methods disagree on it if two put it in opposite orders, each by more than any stated margin, and it's otherwise too close to tell if one is within that margin. Signs are counted likewise. A percentage is null where the mean size is within the margin. Agreement between methods doesn't show that they're right.", "quantities": [{"quantity": "the barrier from the lowest earlier minimum on the surface to the saddle, in eV", "methods_and_checks": ["Plane-wave PAW DFT on slabs in VASP 6.6.1, with no zero-point terms. A learned potential proposed the structures, r²SCAN+rVV10 converged them, and any other method is a single point on those. Where 17 saddles from the same search were set against experiments, mostly for small molecules on silicon and metals, r²SCAN+rVV10's energy from the gas was off by 0.38 eV on average (70% of their mean size), and too low in 16. Against seven measured activation energies of eliminations from silanes, halodisilanes and germanes in the gas, r²SCAN+rVV10 with zero-point terms was off by 0.18 eV on average (8%), and missed our mark on the changes between like reactions (0.28 eV off, or about 100% of their mean size). On those molecules ωB97M-V (7%) and CCSD(T) (5%) met our marks. The highest step of one atom's removal didn't predict the measured activation energies of eight whole etches of Si and SiO₂, and missed our mark. Three of those, all by halogens or their atoms, had a stage for which no path to a stable product was found, and the other five were off by 0.8 eV on average (about 80%). These checks, and any counts of repeated searches, are from calculations in our DFT code, another code. The quickest 26 of 28 steps that were searched afresh in both codes had the same sort of outcome, though in one a search found only a part of the path. Their r²SCAN+rVV10 barriers and other energies differed by a mean 0.018 eV (under 2%), and by at most 0.05 eV but for two reaction energies (0.13 and 0.28 eV), whose searches probably found different products. The other 2 weren't compared. RPBE has no dispersion term, so can put a state that dispersion binds, as it does a large adsorbed molecule, far too high. The methods' agreement is therefore also counted without it. A value “on a cluster” is a hybrid's on the slab, corrected to the named method on a cluster that is cut from it, and so isn't independent of that hybrid's."], "members": [{"member": "0, (*N)₂(*NH)Si(OH), bond to *N (a back bond)", "note": "Its own record lists a doubt. Its saddle is very loose, or another motion's.", "r²SCAN+rVV10": 2.15, "CCSD(T) on a cluster": 2.27, "HSE06-D3(BJ)": 2.25, "rev-vdW-DF2": 2.09, "RPBE": 2.45, "ωB97M-V on a cluster": 2.21}, {"member": "0, (*N)₂(*NH)Si(OH), bond to *NH (a back bond)", "note": "Its own record lists a doubt. The bond may stay as a dative one, so this is an addition across it.", "r²SCAN+rVV10": 1.99, "CCSD(T) on a cluster": 2.21, "HSE06-D3(BJ)": 2.09, "rev-vdW-DF2": 1.96, "RPBE": 2.39, "ωB97M-V on a cluster": 2.14}], "agreement": {"margin": 0.03, "all methods but CCSD(T) on a cluster and RPBE and ωB97M-V on a cluster": {"on_each_member's_sign": {"agree": 2, "disagree": 0}, "on_each_pair's_order": {"agree": 1, "disagree": 0}}, "all methods": {"on_each_member's_sign": {"agree": 2, "disagree": 0}, "on_each_pair's_order": {"agree": 1, "disagree": 0}}, "HSE06-D3(BJ) against r²SCAN+rVV10": {"on_each_member's_sign": {"agree": 2, "disagree": 0}, "on_each_pair's_order": {"agree": 1, "disagree": 0}, "mean_difference": 0.1, "mean_absolute_difference_as_percent_of_the_mean_size": 4.8, "mean_absolute_difference_in_changes_between_members_as_percent_of_their_mean_size": 0.0}, "rev-vdW-DF2 against r²SCAN+rVV10": {"on_each_member's_sign": {"agree": 2, "disagree": 0}, "on_each_pair's_order": {"agree": 1, "disagree": 0}, "mean_difference": -0.045, "mean_absolute_difference_as_percent_of_the_mean_size": 2.2, "mean_absolute_difference_in_changes_between_members_as_percent_of_their_mean_size": 18.8}, "CCSD(T) on a cluster against r²SCAN+rVV10": {"on_each_member's_sign": {"agree": 2, "disagree": 0}, "on_each_pair's_order": {"agree": 1, "disagree": 0}, "mean_difference": 0.17, "mean_absolute_difference_as_percent_of_the_mean_size": 8.2, "mean_absolute_difference_in_changes_between_members_as_percent_of_their_mean_size": 62.5}, "RPBE against r²SCAN+rVV10": {"on_each_member's_sign": {"agree": 2, "disagree": 0}, "on_each_pair's_order": {"agree": 1, "disagree": 0}, "mean_difference": 0.35, "mean_absolute_difference_as_percent_of_the_mean_size": 16.9, "mean_absolute_difference_in_changes_between_members_as_percent_of_their_mean_size": 62.5}, "ωB97M-V on a cluster against r²SCAN+rVV10": {"on_each_member's_sign": {"agree": 2, "disagree": 0}, "on_each_pair's_order": {"agree": 1, "disagree": 0}, "mean_difference": 0.105, "mean_absolute_difference_as_percent_of_the_mean_size": 5.1, "mean_absolute_difference_in_changes_between_members_as_percent_of_their_mean_size": 56.3}}}, {"quantity": "the largest rise on the whole way from the reactants to the products, any desorption included, in eV", "methods_and_checks": ["Plane-wave PAW DFT on slabs in VASP 6.6.1, with no zero-point terms. A learned potential proposed the structures, r²SCAN+rVV10 converged them, and any other method is a single point on those. Where 17 saddles from the same search were set against experiments, mostly for small molecules on silicon and metals, r²SCAN+rVV10's energy from the gas was off by 0.38 eV on average (70% of their mean size), and too low in 16. Against seven measured activation energies of eliminations from silanes, halodisilanes and germanes in the gas, r²SCAN+rVV10 with zero-point terms was off by 0.18 eV on average (8%), and missed our mark on the changes between like reactions (0.28 eV off, or about 100% of their mean size). On those molecules ωB97M-V (7%) and CCSD(T) (5%) met our marks. The highest step of one atom's removal didn't predict the measured activation energies of eight whole etches of Si and SiO₂, and missed our mark. Three of those, all by halogens or their atoms, had a stage for which no path to a stable product was found, and the other five were off by 0.8 eV on average (about 80%). These checks, and any counts of repeated searches, are from calculations in our DFT code, another code. The quickest 26 of 28 steps that were searched afresh in both codes had the same sort of outcome, though in one a search found only a part of the path. Their r²SCAN+rVV10 barriers and other energies differed by a mean 0.018 eV (under 2%), and by at most 0.05 eV but for two reaction energies (0.13 and 0.28 eV), whose searches probably found different products. The other 2 weren't compared. RPBE has no dispersion term, so can put a state that dispersion binds, as it does a large adsorbed molecule, far too high. The methods' agreement is therefore also counted without it. A value “on a cluster” is a hybrid's on the slab, corrected to the named method on a cluster that is cut from it, and so isn't independent of that hybrid's."], "members": [{"member": "0, (*N)₂(*NH)Si(OH), bond to *N (a back bond)", "note": "Its own record lists a doubt. Its saddle is very loose, or another motion's.", "r²SCAN+rVV10": 2.15, "CCSD(T) on a cluster": 2.27, "HSE06-D3(BJ)": 2.25, "rev-vdW-DF2": 2.09, "RPBE": 2.45, "ωB97M-V on a cluster": 2.21}, {"member": "0, (*N)₂(*NH)Si(OH), bond to *NH (a back bond)", "note": "Its own record lists a doubt. The bond may stay as a dative one, so this is an addition across it.", "r²SCAN+rVV10": 1.99, "CCSD(T) on a cluster": 2.21, "HSE06-D3(BJ)": 2.09, "rev-vdW-DF2": 1.96, "RPBE": 2.39, "ωB97M-V on a cluster": 2.14}], "agreement": {"margin": 0.03, "all methods but CCSD(T) on a cluster and RPBE and ωB97M-V on a cluster": {"on_each_member's_sign": {"agree": 2, "disagree": 0}, "on_each_pair's_order": {"agree": 1, "disagree": 0}}, "all methods": {"on_each_member's_sign": {"agree": 2, "disagree": 0}, "on_each_pair's_order": {"agree": 1, "disagree": 0}}, "HSE06-D3(BJ) against r²SCAN+rVV10": {"on_each_member's_sign": {"agree": 2, "disagree": 0}, "on_each_pair's_order": {"agree": 1, "disagree": 0}, "mean_difference": 0.1, "mean_absolute_difference_as_percent_of_the_mean_size": 4.8, "mean_absolute_difference_in_changes_between_members_as_percent_of_their_mean_size": 0.0}, "rev-vdW-DF2 against r²SCAN+rVV10": {"on_each_member's_sign": {"agree": 2, "disagree": 0}, "on_each_pair's_order": {"agree": 1, "disagree": 0}, "mean_difference": -0.045, "mean_absolute_difference_as_percent_of_the_mean_size": 2.2, "mean_absolute_difference_in_changes_between_members_as_percent_of_their_mean_size": 18.8}, "CCSD(T) on a cluster against r²SCAN+rVV10": {"on_each_member's_sign": {"agree": 2, "disagree": 0}, "on_each_pair's_order": {"agree": 1, "disagree": 0}, "mean_difference": 0.17, "mean_absolute_difference_as_percent_of_the_mean_size": 8.2, "mean_absolute_difference_in_changes_between_members_as_percent_of_their_mean_size": 62.5}, "RPBE against r²SCAN+rVV10": {"on_each_member's_sign": {"agree": 2, "disagree": 0}, "on_each_pair's_order": {"agree": 1, "disagree": 0}, "mean_difference": 0.35, "mean_absolute_difference_as_percent_of_the_mean_size": 16.9, "mean_absolute_difference_in_changes_between_members_as_percent_of_their_mean_size": 62.5}, "ωB97M-V on a cluster against r²SCAN+rVV10": {"on_each_member's_sign": {"agree": 2, "disagree": 0}, "on_each_pair's_order": {"agree": 1, "disagree": 0}, "mean_difference": 0.105, "mean_absolute_difference_as_percent_of_the_mean_size": 5.1, "mean_absolute_difference_in_changes_between_members_as_percent_of_their_mean_size": 56.3}}}, {"quantity": "the saddle's energy from the gas, in eV", "methods_and_checks": ["Plane-wave PAW DFT on slabs in VASP 6.6.1, with no zero-point terms. A learned potential proposed the structures, r²SCAN+rVV10 converged them, and any other method is a single point on those. Where 17 saddles from the same search were set against experiments, mostly for small molecules on silicon and metals, r²SCAN+rVV10's energy from the gas was off by 0.38 eV on average (70% of their mean size), and too low in 16. Against seven measured activation energies of eliminations from silanes, halodisilanes and germanes in the gas, r²SCAN+rVV10 with zero-point terms was off by 0.18 eV on average (8%), and missed our mark on the changes between like reactions (0.28 eV off, or about 100% of their mean size). On those molecules ωB97M-V (7%) and CCSD(T) (5%) met our marks. The highest step of one atom's removal didn't predict the measured activation energies of eight whole etches of Si and SiO₂, and missed our mark. Three of those, all by halogens or their atoms, had a stage for which no path to a stable product was found, and the other five were off by 0.8 eV on average (about 80%). These checks, and any counts of repeated searches, are from calculations in our DFT code, another code. The quickest 26 of 28 steps that were searched afresh in both codes had the same sort of outcome, though in one a search found only a part of the path. Their r²SCAN+rVV10 barriers and other energies differed by a mean 0.018 eV (under 2%), and by at most 0.05 eV but for two reaction energies (0.13 and 0.28 eV), whose searches probably found different products. The other 2 weren't compared. RPBE has no dispersion term, so can put a state that dispersion binds, as it does a large adsorbed molecule, far too high. The methods' agreement is therefore also counted without it. A value “on a cluster” is a hybrid's on the slab, corrected to the named method on a cluster that is cut from it, and so isn't independent of that hybrid's."], "members": [{"member": "0, (*N)₂(*NH)Si(OH), bond to *N (a back bond)", "note": "Its own record lists a doubt. Its saddle is very loose, or another motion's.", "r²SCAN+rVV10": 1.59, "CCSD(T) on a cluster": 1.75, "HSE06-D3(BJ)": 1.72, "rev-vdW-DF2": 1.56, "RPBE": 2.2, "ωB97M-V on a cluster": 1.68}, {"member": "0, (*N)₂(*NH)Si(OH), bond to *NH (a back bond)", "note": "Its own record lists a doubt. The bond may stay as a dative one, so this is an addition across it.", "r²SCAN+rVV10": 1.43, "CCSD(T) on a cluster": 1.7, "HSE06-D3(BJ)": 1.56, "rev-vdW-DF2": 1.43, "RPBE": 2.14, "ωB97M-V on a cluster": 1.62}], "agreement": {"margin": 0.03, "all methods but CCSD(T) on a cluster and RPBE and ωB97M-V on a cluster": {"on_each_member's_sign": {"agree": 2, "disagree": 0}, "on_each_pair's_order": {"agree": 1, "disagree": 0}}, "all methods": {"on_each_member's_sign": {"agree": 2, "disagree": 0}, "on_each_pair's_order": {"agree": 1, "disagree": 0}}, "HSE06-D3(BJ) against r²SCAN+rVV10": {"on_each_member's_sign": {"agree": 2, "disagree": 0}, "on_each_pair's_order": {"agree": 1, "disagree": 0}, "mean_difference": 0.13, "mean_absolute_difference_as_percent_of_the_mean_size": 8.6, "mean_absolute_difference_in_changes_between_members_as_percent_of_their_mean_size": 0.0}, "rev-vdW-DF2 against r²SCAN+rVV10": {"on_each_member's_sign": {"agree": 2, "disagree": 0}, "on_each_pair's_order": {"agree": 1, "disagree": 0}, "mean_difference": -0.015, "mean_absolute_difference_as_percent_of_the_mean_size": 1.0, "mean_absolute_difference_in_changes_between_members_as_percent_of_their_mean_size": 18.8}, "CCSD(T) on a cluster against r²SCAN+rVV10": {"on_each_member's_sign": {"agree": 2, "disagree": 0}, "on_each_pair's_order": {"agree": 1, "disagree": 0}, "mean_difference": 0.215, "mean_absolute_difference_as_percent_of_the_mean_size": 14.2, "mean_absolute_difference_in_changes_between_members_as_percent_of_their_mean_size": 68.8}, "RPBE against r²SCAN+rVV10": {"on_each_member's_sign": {"agree": 2, "disagree": 0}, "on_each_pair's_order": {"agree": 1, "disagree": 0}, "mean_difference": 0.66, "mean_absolute_difference_as_percent_of_the_mean_size": 43.7, "mean_absolute_difference_in_changes_between_members_as_percent_of_their_mean_size": 62.5}, "ωB97M-V on a cluster against r²SCAN+rVV10": {"on_each_member's_sign": {"agree": 2, "disagree": 0}, "on_each_pair's_order": {"agree": 1, "disagree": 0}, "mean_difference": 0.14, "mean_absolute_difference_as_percent_of_the_mean_size": 9.3, "mean_absolute_difference_in_changes_between_members_as_percent_of_their_mean_size": 62.5}}}, {"quantity": "the adsorption energy, in eV", "methods_and_checks": ["Plane-wave PAW DFT on slabs in VASP 6.6.1, with no zero-point terms. A learned potential proposed the structures, r²SCAN+rVV10 converged them, and any other method is a single point on those. Where 17 saddles from the same search were set against experiments, mostly for small molecules on silicon and metals, r²SCAN+rVV10's energy from the gas was off by 0.38 eV on average (70% of their mean size), and too low in 16. Against seven measured activation energies of eliminations from silanes, halodisilanes and germanes in the gas, r²SCAN+rVV10 with zero-point terms was off by 0.18 eV on average (8%), and missed our mark on the changes between like reactions (0.28 eV off, or about 100% of their mean size). On those molecules ωB97M-V (7%) and CCSD(T) (5%) met our marks. The highest step of one atom's removal didn't predict the measured activation energies of eight whole etches of Si and SiO₂, and missed our mark. Three of those, all by halogens or their atoms, had a stage for which no path to a stable product was found, and the other five were off by 0.8 eV on average (about 80%). These checks, and any counts of repeated searches, are from calculations in our DFT code, another code. The quickest 26 of 28 steps that were searched afresh in both codes had the same sort of outcome, though in one a search found only a part of the path. Their r²SCAN+rVV10 barriers and other energies differed by a mean 0.018 eV (under 2%), and by at most 0.05 eV but for two reaction energies (0.13 and 0.28 eV), whose searches probably found different products. The other 2 weren't compared. RPBE has no dispersion term, so can put a state that dispersion binds, as it does a large adsorbed molecule, far too high. The methods' agreement is therefore also counted without it. A value “on a cluster” is a hybrid's on the slab, corrected to the named method on a cluster that is cut from it, and so isn't independent of that hybrid's."], "members": [{"member": "0, (*N)₂(*NH)Si(OH), bond to *N (a back bond)", "note": "Its own record lists a doubt.", "r²SCAN+rVV10": -0.56, "CCSD(T) on a cluster": -0.52, "HSE06-D3(BJ)": -0.53, "rev-vdW-DF2": -0.53, "RPBE": -0.25, "ωB97M-V on a cluster": -0.53}, {"member": "0, (*N)₂(*NH)Si(OH), bond to *NH (a back bond)", "note": "Its own record lists a doubt. The bond may stay as a dative one, so this is an addition across it.", "r²SCAN+rVV10": -0.56, "CCSD(T) on a cluster": -0.51, "HSE06-D3(BJ)": -0.53, "rev-vdW-DF2": -0.53, "RPBE": -0.25, "ωB97M-V on a cluster": -0.52}], "agreement": {"margin": 0.03, "all methods but CCSD(T) on a cluster and RPBE and ωB97M-V on a cluster": {"on_each_member's_sign": {"agree": 2, "disagree": 0}, "on_each_pair's_order": {"agree": 0, "disagree": 0, "too_close_to_tell": 1}}, "all methods": {"on_each_member's_sign": {"agree": 2, "disagree": 0}, "on_each_pair's_order": {"agree": 0, "disagree": 0, "too_close_to_tell": 1}}, "HSE06-D3(BJ) against r²SCAN+rVV10": {"on_each_member's_sign": {"agree": 2, "disagree": 0}, "on_each_pair's_order": {"agree": 0, "disagree": 0, "too_close_to_tell": 1}, "mean_difference": 0.03, "mean_absolute_difference_as_percent_of_the_mean_size": 5.4, "mean_absolute_difference_in_changes_between_members_as_percent_of_their_mean_size": null}, "rev-vdW-DF2 against r²SCAN+rVV10": {"on_each_member's_sign": {"agree": 2, "disagree": 0}, "on_each_pair's_order": {"agree": 0, "disagree": 0, "too_close_to_tell": 1}, "mean_difference": 0.03, "mean_absolute_difference_as_percent_of_the_mean_size": 5.4, "mean_absolute_difference_in_changes_between_members_as_percent_of_their_mean_size": null}, "CCSD(T) on a cluster against r²SCAN+rVV10": {"on_each_member's_sign": {"agree": 2, "disagree": 0}, "on_each_pair's_order": {"agree": 0, "disagree": 0, "too_close_to_tell": 1}, "mean_difference": 0.045, "mean_absolute_difference_as_percent_of_the_mean_size": 8.0, "mean_absolute_difference_in_changes_between_members_as_percent_of_their_mean_size": null}, "RPBE against r²SCAN+rVV10": {"on_each_member's_sign": {"agree": 2, "disagree": 0}, "on_each_pair's_order": {"agree": 0, "disagree": 0, "too_close_to_tell": 1}, "mean_difference": 0.31, "mean_absolute_difference_as_percent_of_the_mean_size": 55.4, "mean_absolute_difference_in_changes_between_members_as_percent_of_their_mean_size": null}, "ωB97M-V on a cluster against r²SCAN+rVV10": {"on_each_member's_sign": {"agree": 2, "disagree": 0}, "on_each_pair's_order": {"agree": 0, "disagree": 0, "too_close_to_tell": 1}, "mean_difference": 0.035, "mean_absolute_difference_as_percent_of_the_mean_size": 6.3, "mean_absolute_difference_in_changes_between_members_as_percent_of_their_mean_size": null}}}, {"quantity": "the reaction energy, in eV", "methods_and_checks": ["Plane-wave PAW DFT on slabs in VASP 6.6.1, with no zero-point terms. A learned potential proposed the structures, r²SCAN+rVV10 converged them, and any other method is a single point on those. Where 17 saddles from the same search were set against experiments, mostly for small molecules on silicon and metals, r²SCAN+rVV10's energy from the gas was off by 0.38 eV on average (70% of their mean size), and too low in 16. Against seven measured activation energies of eliminations from silanes, halodisilanes and germanes in the gas, r²SCAN+rVV10 with zero-point terms was off by 0.18 eV on average (8%), and missed our mark on the changes between like reactions (0.28 eV off, or about 100% of their mean size). On those molecules ωB97M-V (7%) and CCSD(T) (5%) met our marks. The highest step of one atom's removal didn't predict the measured activation energies of eight whole etches of Si and SiO₂, and missed our mark. Three of those, all by halogens or their atoms, had a stage for which no path to a stable product was found, and the other five were off by 0.8 eV on average (about 80%). These checks, and any counts of repeated searches, are from calculations in our DFT code, another code. The quickest 26 of 28 steps that were searched afresh in both codes had the same sort of outcome, though in one a search found only a part of the path. Their r²SCAN+rVV10 barriers and other energies differed by a mean 0.018 eV (under 2%), and by at most 0.05 eV but for two reaction energies (0.13 and 0.28 eV), whose searches probably found different products. The other 2 weren't compared. RPBE has no dispersion term, so can put a state that dispersion binds, as it does a large adsorbed molecule, far too high. The methods' agreement is therefore also counted without it. A value “on a cluster” is a hybrid's on the slab, corrected to the named method on a cluster that is cut from it, and so isn't independent of that hybrid's."], "members": [{"member": "0, (*N)₂(*NH)Si(OH), bond to *N (a back bond)", "note": "Its own record lists a doubt. It's to the lowest product found, which is at another bond or site than the path. The path's own is +0.88 eV in r²SCAN+rVV10.", "r²SCAN+rVV10": 0.03, "HSE06-D3(BJ)": 0.19, "rev-vdW-DF2": 0.14, "RPBE": 0.53}, {"member": "0, (*N)₂(*NH)Si(OH), bond to *NH (a back bond)", "note": "Its own record lists a doubt. The bond may stay as a dative one, so this is an addition across it.", "r²SCAN+rVV10": 0.96, "CCSD(T) on a cluster": 1.08, "HSE06-D3(BJ)": 1.08, "rev-vdW-DF2": 0.98, "RPBE": 1.73, "ωB97M-V on a cluster": 1.05}], "agreement": {"margin": 0.03, "all methods but RPBE and CCSD(T) on a cluster and ωB97M-V on a cluster": {"on_each_member's_sign": {"agree": 1, "disagree": 0, "too_close_to_tell": 1}, "on_each_pair's_order": {"agree": 1, "disagree": 0}}, "all methods": {"on_each_member's_sign": {"agree": 1, "disagree": 0, "too_close_to_tell": 1}, "on_each_pair's_order": {"agree": 1, "disagree": 0}}, "HSE06-D3(BJ) against r²SCAN+rVV10": {"on_each_member's_sign": {"agree": 1, "disagree": 0, "too_close_to_tell": 1}, "on_each_pair's_order": {"agree": 1, "disagree": 0}, "mean_difference": 0.14, "mean_absolute_difference_as_percent_of_the_mean_size": 28.3, "mean_absolute_difference_in_changes_between_members_as_percent_of_their_mean_size": 4.3}, "rev-vdW-DF2 against r²SCAN+rVV10": {"on_each_member's_sign": {"agree": 1, "disagree": 0, "too_close_to_tell": 1}, "on_each_pair's_order": {"agree": 1, "disagree": 0}, "mean_difference": 0.065, "mean_absolute_difference_as_percent_of_the_mean_size": 13.1, "mean_absolute_difference_in_changes_between_members_as_percent_of_their_mean_size": 9.7}, "RPBE against r²SCAN+rVV10": {"on_each_member's_sign": {"agree": 1, "disagree": 0, "too_close_to_tell": 1}, "on_each_pair's_order": {"agree": 1, "disagree": 0}, "mean_difference": 0.635, "mean_absolute_difference_as_percent_of_the_mean_size": 128.3, "mean_absolute_difference_in_changes_between_members_as_percent_of_their_mean_size": 29.0}}}]}